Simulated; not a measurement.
{"formula": "Cs2Sc2NpTe6", "space_group": "C2/m", "property": "Bader charges", "method": {"name": "r²SCAN+rVV10, with Bader's analysis of the density", "program": "our DFT code", "known_error": "In our tests on over 100 crystals, our DFT code's and VASP's mean charges of an element differed by 0.01 e in the median, and by about 0.3 e at most, in perchlorates, where our DFT code's match a calculation with all the electrons."}, "notes": ["A Bader charge is not an oxidation state: in a salt it's usually smaller, and in an alloy it also counts how the atoms share the space.", "Our own script averages the atoms' charges, and gives any maximum of the density on a bond between two like atoms of a non-metal or metalloid to those atoms.", "The values leave out spin–orbit coupling.", "The remaining notes are on the crystal's structure and ground state.", "A partly filled 5f shell has several states in r²SCAN, and a calculation can end in one that is up to 0.1 eV per atom above the lowest, with another gap and another ranking of the magnetic orders.", "The ground state's moments on neptunium are the spins alone, without the orbital moments that spin–orbit coupling brings. The real moments on neptunium, and their order, may be quite different, or they may vanish.", "With moments on an open 5f shell, the gap in r²SCAN+rVV10 was typically one to two thirds of HSE06's in our tests, both without spin–orbit coupling, which may narrow them.", "With spin–orbit coupling a gap in r²SCAN+rVV10 is usually too narrow, so it needn't be nearer the real one than the gap without.", "r²SCAN+rVV10 can choose the wrong magnetic order, or give one to a crystal that really has none."], "caution": "The crystal's structure or ground state is in some doubt; see the notes after the results.", "values": {"mean_charges_e": {"Cs": 0.78, "Sc": 1.71, "Np": 1.71, "Te": -1.11}, "mean_basin_volumes_Å3": {"Cs": 39.9, "Sc": 12.0, "Np": 22.0, "Te": 47.1}}, "structure": {"cell": {"a": 7.393, "b": 12.86, "c": 9.371, "beta": 104.96}, "sites": [["Cs", "4g", 0, 0.1638, 0], ["Sc", "4h", 0, 0.3324, 0.5], ["Np", "2c", 0, 0, 0.5], ["Te", "4i", 0.2857, 0, 0.3153], ["Te", "8j", 0.2334, 0.1703, 0.6849]], "relaxed_in": "r²SCAN+rVV10", "starting_structure": "a calculated one from the Alexandria database"}, "ground_state": {"method": "r²SCAN+rVV10", "program": "our DFT code", "energy_above_hull_meV_per_atom": 26, "magnetic_order": "antiferromagnetic"}, "notes_on_the_results": {"notes": ["The basins leave out 5% of the cell, where the density is under 0.001 electrons per bohr³.", "The remaining notes are on the crystal's structure and ground state.", "The ground state's band edges weren't searched for again with spin–orbit coupling, so its gap with that may be too wide."]}, "run_times": {"this_property": ["Our DFT code, r²SCAN+rVV10 single point with Bader charges (22 atoms, 60 k-points, spin-polarised): 26 min on 32 vCPUs (Intel Xeon)."]}}